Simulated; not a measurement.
{"formula": "Li3Nd2YSe6", "space_group": "C2/m", "property": "relaxed structure and formation energy", "method": {"name": "r²SCAN", "program": "our DFT code", "known_error": "On compounds of trivalent lanthanides with 4f in the core in our tests, it missed measured volumes by 1.5% and five formation enthalpies by 0.1 eV per atom on average. Its competing phases and elements may have used any of our builds. Put on one zero, their energies agreed within 0.13 meV per atom in nine of ten, but about one magnetic run in fifty ended in another state."}, "notes": ["A learned potential took the relaxation's first steps, and DFT finished it. No distortion of lower symmetry was looked for, except any that an order of spins or orbitals brings, so the crystal may be unstable against one.", "The hull is built from a list of measured and predicted phases of these elements, in the same method. Most of those were relaxed by a learned potential and then loosely by DFT, which in a few left the potential's cell as it was.", "A label such as Li1 counts that element's sites, in the structure's order.", "Our list of phases has no other structure of this formula, so none was compared.", "Nd is calculated as trivalent, with its 4f electrons held in the core, so their moment and levels are left out. Its PAW file is pslibrary's, regenerated with an added f projector that was set by agreement with VASP.", "Holding 4f in the core leaves false steps in formation energy from one lanthanide to the next. The energy above the hull mostly cancels these steps. A frozen 4f shell overstates the lanthanides' contraction. In our r²SCAN tests against measured cells, insulators' volumes were typically 2% too large with Pr or Nd and 1 to 2% too small with Dy to Tm, against 0.5% too large with Y, La or Lu.", "The gap in r²SCAN is typically 20 to 30% too narrow, by our tests."], "values": {"formation_energy_eV_per_atom": -1.931, "energy_above_hull_meV_per_atom": 2, "band_gap_eV": 1.82, "gap_is_direct": false, "least_direct_gap_eV": 2.3, "density_g_per_cm3": 4.94, "volume_Å3_per_atom": 24.4, "magnetic_order_without_4f_moments": "none", "dimensions_of_bonding": 3, "is_polar": false, "nearest_neighbours_Å": {"Li–Se": 2.82, "Y–Se": 2.87, "Nd–Se": 2.95}, "neighbours": {"Li1": "6 Se (4 at 2.86 and 2 at 2.93 Å) [LiSe₆ octahedron, angles 87 to 93°]", "Li2": "6 Se (2 at 2.82, 2 at 2.85 and 2 at 2.97 Å) [LiSe₆ octahedron, angles 85 to 93°]", "Nd": "6 Se at 2.95 Å [NdSe₆ octahedron]", "Y": "6 Se (2 at 2.87 and 4 at 2.88 Å) [YSe₆ octahedron]", "Se1": "3 Li (2 at 2.82 and 1 at 2.93 Å), 1 Y at 2.87 Å and 2 Nd at 2.95 Å", "Se2": "3 Li (1 at 2.85, 1 at 2.86 and 1 at 2.97 Å), 1 Y at 2.88 Å and 2 Nd at 2.95 Å"}, "lowest_mixture_of_other_formulas": [{"formula": "LiNdSe2", "space_group": "R-3m", "share_of_atoms": 0.667, "formation_energy_eV_per_atom": -1.92, "structure_is_by_analogy": true}, {"formula": "LiYSe2", "space_group": "R-3m", "share_of_atoms": 0.333, "formation_energy_eV_per_atom": -1.961, "structure_is_from": "the Materials Project"}], "energy_above_that_mixture_meV_per_atom": 2}, "structure": {"cell": {"a": 7.198, "b": 12.473, "c": 6.948, "beta": 110.12}, "sites": [["Li", "2a", 0, 0, 0], ["Li", "4g", 0, 0.3381, 0], ["Nd", "4h", 0, 0.1671, 0.5], ["Y", "2d", 0, 0.5, 0.5], ["Se", "4i", 0.2592, 0, 0.7545], ["Se", "8j", 0.2477, 0.3375, 0.7563]], "relaxed_in": "r²SCAN", "before_relaxation": {"source": "a calculated one from the Alexandria database", "space_group": "C2/m", "cell": {"a": 7.209, "b": 12.491, "c": 6.954, "beta": 110.18}, "sites": [["Li", "2a", 0, 0, 0], ["Li", "4g", 0, 0.3365, 0], ["Nd", "4h", 0, 0.1669, 0.5], ["Y", "2d", 0, 0.5, 0.5], ["Se", "4i", 0.2598, 0, 0.7564], ["Se", "8j", 0.2487, 0.3373, 0.7582]]}}, "notes_on_the_results": {"notes": ["Through its 6 Se, each Li shares edges with 6 Li, 4 Nd and 2 Y, and corners with 4 Nd and 2 Y. Through its 6 Se, Nd shares edges with 6 Li, 3 Nd and 3 Y, and corners with 6 Li. Through its 6 Se, Y shares edges with 6 Li and 6 Nd, and corners with 6 Li.", "The formation energy is relative to bcc Li, double hcp Nd, hcp Y (ferromagnetic in r²SCAN, unlike the real metal; the moments lower that metal by about 40 meV per Y atom) and trigonal Se.", "No moments survive from a start with parallel spins.", "The band gap is indirect, from Γ to the zone-boundary point k = (0, 1, 0). The least direct gap lies at the zone-boundary point k = (0.5, 0.5, −0.5). Here k is in the reciprocal axes of the conventional cell."]}, "run_times": {"relaxation_and_ground_state": ["The learned potential PET-OMat, first guess at the structure, which DFT may not use (12 atoms): 7 s on 4 vCPUs (AMD EPYC).", "Our DFT code, r²SCAN single point, 2 runs (12 atoms): 19 s (36 k-points, spin-polarised) and 25 s (135 k-points) on 4 vCPUs (Intel Xeon).", "Our DFT code, r²SCAN relaxation (12 atoms, 36 k-points, 6 steps): 21 s on 4 vCPUs (Intel Xeon).", "Our DFT code, r²SCAN single point with band energies (12 atoms, 36 k-points, bands at 65 k-points): 11 s on 16 vCPUs (Intel Xeon).", "Our DFT code, r²SCAN single point with band energies (12 atoms, 36 k-points, bands at 17 k-points): 26 s on 4 vCPUs (Intel Xeon).", "Together these used 9.5 vCPU-minutes."]}}